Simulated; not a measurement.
{"step": "AlH3Cl* → AlH3* + Cl*", "face": "Al₃Ta(110)", "about": "Part of a network of reactions for the thermal atomic layer deposition of Al3Ta on itself. The slab was cut from the crystal at rev-vdW-DF2's lattice (a = 3.846, c = 8.550 Å), and is 8.1 Å thick, with its lowest 57% of atoms held and Al outermost. In rev-vdW-DF2 it had the lowest surface energy of 23 endings of 9 low-index faces that aren't polar, each in its smallest cell, at chemical potentials midway between those of the film's equilibria with its two neighbouring solids. In rev-vdW-DF2's tests of this slab with Cl, CO and an adatom, a finer k-mesh than the energies' moved an energy of adsorption by up to 0.01 eV (0.7%), a wider cell (where the site was the same) by 0.01 eV (0.6%), and more held layers by 0.04 eV (2.3%), where the percentages are of those energies' mean size.", "method": "Plane-wave PAW DFT in our DFT code. rev-vdW-DF2 made the structures and vibrations, from starts that learned potentials proposed, and r²SCAN+rVV10, optB88-vdW and RPBE are single points on those structures. optB88-vdW is close kin to rev-vdW-DF2, so their agreement shows little, and RPBE has no dispersion, so it binds large fragments too weakly. A star marks what is adsorbed. Each fragment is alone in its cell on a clean face, where a film that grows is crowded and rough. Energies are electronic, with no zero-point energy unless they say so. The slab is Al66Ta18, with its lowest 48 atoms held, in a cell of 1.40 nm² by 25 Å, with a dipole correction. Its k-mesh is 2×2 shifted for structures and 3×3 for energies, which are extrapolated from a Gaussian smearing of 0.2 eV. Each energy had a search for lower electronic states. rev-vdW-DF2's also tested for a magnet, and the other methods have spin only where it found one. Wavenumbers are with the slab held still, so by the reduced mass the stretch of a bond to one of its atoms is too low, by up to about half where that atom is much the lighter. Reactants and products are each at their lowest found, and apart, from runs that aren't among those timed here. Atoms count as bonded within 1.22 times the sum of their covalent radii plus 0.1 Å, and hollows of different stacking aren't told apart.", "search": "The learned potential PET-MAD began 18 scans and 40 guesses with the bonds half made, and refined the lowest, which it also tried at 24 other places. Another learned potential climbed from 32 copies of the lowest tops. DFT tried 3 of the lowest paths, and a lower one may exist. Moves between sites and conformers are taken to be faster than the step. One calculator jumped between all these structures, which is the likely cause of any warning on its trajectory's energy.", "known_errors": ["Against 15 barriers of small molecules on Ru, Rh, Ir and NiAl, derived from measurements (three are those of functionals that match molecular beams, one of them RPBE), the mean absolute error was 0.41 eV (46% of the mean size) in rev-vdW-DF2, 0.50 (55%) in r²SCAN+rVV10, 0.35 (39%) in optB88-vdW and 0.16 (18%) in RPBE. On average rev-vdW-DF2 put the 7 from the gas 0.56 eV (77%) too low, the 5 splittings on the surface 0.29 eV (31%) too low and the 3 recombinations 0.28 eV (22%) too high. In rev-vdW-DF2, 29 differences between them of over 0.2 eV (0.87 on average) were 58% off, and 86% had the right sign. So rev-vdW-DF2 missed our pass mark (0.2 eV and 25%, with differences under 50% off and 85% right in sign). RPBE met it. Trends between faces are barely tested. No measured case had a halogen, a precursor or a large ligand, or was on Mo or a silicide.", "In all 26 whole reactions that were checked against tabulated enthalpies (of metal halides, carbonyls and RuO₄), all four methods put the way from the gaseous precursor to the film too far uphill, by a mean 1.6 to 1.9 eV a molecule (47% to 57% of the mean size). Their spread doesn't show this error, and how it's shared among the steps is unknown.", "A random 162 steps were searched again on PET-MAD alone, about three times as hard and from another seed. In rev-vdW-DF2 its top was over 0.1 eV lower (about 14% of a typical barrier) in 24, and that much higher in 11. Only 10 of the lower ones were converged saddles that lead to the products, and those were at most 0.5 eV lower.", "As a test of the program alone, VASP made r²SCAN+rVV10 single points on the same structures for 1099 steps of smaller fragments without spin. Its barriers differed from our DFT code's by a mean 0.004 eV (0.6% of their mean size), and by at most 0.03."], "outcome": "The top is a saddle that was converged on DFT's forces, with a negative curvature along its mode. DFT relaxations from its two sides gave the structures before and after it. Those could stop at 0.05 eV/Å, so either may be a shelf and no true minimum.", "top_above_the_reactants_eV": {"rev-vdW-DF2": 0.12, "r²SCAN+rVV10": 0.15, "optB88-vdW": 0.11, "RPBE": 0.12, "range": "0.04 eV, 32% of their mean size (0.04 eV without RPBE)"}, "reaction_energy_eV": {"rev-vdW-DF2": -0.04, "r²SCAN+rVV10": -0.01, "optB88-vdW": -0.08, "RPBE": -0.1, "range": "0.09 eV, of values near zero (0.07 eV without RPBE)", "signs": "too near zero to tell"}, "rates": {"about": "By transition-state theory, at kT/h over the highest in free energy of the top and the two sides, with no tunnelling, diffusion or count of equivalent paths. Where two fragments meet, a constant is per site, and is to be multiplied by both coverages. The adsorbate's atoms vibrate harmonically on a rigid slab, with imaginary modes and those under 50 cm⁻¹ raised to that, which understates the entropy of what is loosely bound.", "°C": [200, 300, 400], "forward": {"rev-vdW-DF2_zero_point_change_to_the_top_eV": -0.02, "rev-vdW-DF2_prefactor_over_the_top_at_300_°C_per_s": "8.9e+12", "log10_rate_constant_per_s": {"rev-vdW-DF2": [11.8, 12.1, 12.2], "r²SCAN+rVV10": [11.5, 11.8, 12.0], "optB88-vdW": [11.9, 12.2, 12.3], "RPBE": [11.8, 12.1, 12.2], "range": [0.4, 0.4, 0.3], "range_without_RPBE": [0.4, 0.4, 0.3]}}, "backward": {"rev-vdW-DF2_zero_point_change_to_the_top_eV": -0.03, "rev-vdW-DF2_prefactor_over_the_top_at_300_°C_per_s": "3.3e+12", "log10_rate_constant_per_s": {"rev-vdW-DF2": [11.1, 11.4, 11.6], "r²SCAN+rVV10": [11.1, 11.4, 11.6], "optB88-vdW": [10.9, 11.2, 11.4], "RPBE": [10.5, 10.9, 11.1], "range": [0.6, 0.5, 0.5], "range_without_RPBE": [0.2, 0.2, 0.2]}}}, "in_rev-vdW-DF2": {"apart": {"AlH3Cl*": "Al to 4 Al and 1 Ta; Cl to 1 Al; H to 1 Al (×3)", "AlH3*": "Al to 2 Al and 1 Ta; H to 1 Al (×2)", "Cl*": "Cl to 2 Al"}, "along_the_path": {"before": {"eV_against_the_top_on_the_structures_mesh": -0.12, "parting_Al1–Cl2_Å": 2.33, "bonded": "Al to 4 Al and 1 Ta; Cl to 1 Al; H to 1 Al (×3)"}, "top": {"eV_against_the_top_on_the_structures_mesh": 0.0, "parting_Al1–Cl2_Å": 2.5, "bonded": "Al to 4 Al and 1 Ta; Cl to 1 Al; H to 1 Al (×2)"}, "after": {"eV_against_the_top_on_the_structures_mesh": -0.2, "parting_Al1–Cl2_Å": 3.62, "bonded": "Al to 2 Al and 1 Ta; Cl to 2 Al; H to 1 Al (×2)"}}, "at_the_top": {"bonds_to_the_slab_Å": {"Al1–Al(s)": [2.7, 2.73, 2.94, 3.05], "Al1–Ta(s)": [2.78], "Cl2–Al(s)": [2.33], "H3–Al(s)": [1.79], "H5–Al(s)": [1.71]}, "own_bonds_Å": {"Al1–Cl2": 2.5, "Al1–H3": 1.8, "Al1–H4": 1.65, "Al1–H5": 1.85}, "bader_charge_e": -1.42, "bader_charges_e": {"Al1": 1.79, "Cl2": -0.86, "H3": -0.81, "H4": -0.71, "H5": -0.82}, "work_function_eV": {"clean": 4.01, "with_it": 4.44}, "d_band_centre_of_the_bonded_atoms_when_clean_eV": 0.47, "largest_move_of_a_slab_atom_Å": 0.15, "wavenumbers_cm-1": "191i 76 115 182 230 278 290 538 675 764 967 1074 1197 1378 1592", "structure_Å": "Al1 0.00 0.00 1.44; Cl2 1.68 -1.62 2.33; H3 1.22 1.28 1.80; H4 -1.12 -0.99 2.13; H5 -1.10 1.46 1.72; Ta(s) 0.11 -0.20 -1.32; Al(s) -1.31 1.94 0.09; Al(s) 1.50 -2.29 0.11; Al(s) 1.50 1.87 0.13; Al(s) -1.27 -2.24 0.04"}}, "run_times": ["a search for a fragment's poses with the learned potential PET-MAD (89 atoms): 196 s on 16 vCPUs (Intel Xeon).", "a search for a step's saddles with the learned potential PET-MAD (89 atoms): 724 s on 16 vCPUs (Intel Xeon).", "rev-vdW-DF2 search for a saddle and its ends in our DFT code, with the learned potential PET-MAD choosing the steps, 2 runs (89 atoms): 324 to 412 s each on 16 vCPUs (AMD EPYC).", "rev-vdW-DF2 relaxation of a slab in our DFT code (84 atoms): 35 s on 16 vCPUs (AMD EPYC).", "rev-vdW-DF2 single point on a slab in our DFT code, with a search for lower electronic states, 3 runs (84 to 89 atoms): 18 to 318 s each on 16 vCPUs (AMD EPYC, Intel Xeon).", "r²SCAN+rVV10 single point on a slab in our DFT code, with a search for lower electronic states, 2 runs (84 to 89 atoms): 122 to 126 s each on 16 vCPUs (AMD EPYC).", "optB88-vdW single point on a slab in our DFT code, with a search for lower electronic states, 2 runs (84 to 89 atoms): 29 to 145 s each on 16 vCPUs (AMD EPYC, Intel Xeon).", "RPBE single point on a slab in our DFT code, with a search for lower electronic states, 2 runs (84 to 89 atoms): 28 to 151 s each on 16 vCPUs (AMD EPYC, Intel Xeon).", "searches for saddles and their ends with a learned potential, and not DFT (89 atoms): 22 s on one shared H100.", "rev-vdW-DF2 force constants of an adsorbate by finite differences in our DFT code (89 atoms): 611 s on 16 vCPUs (Intel Xeon)."]}